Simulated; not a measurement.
{"formula": "TeO2", "space_group": "Pmc2_1", "property": "band gap under pressure", "method": {"name": "r²SCAN+rVV10, from cells of slightly less and more volume with the shape and atoms relaxed, at 0 K", "program": "dft", "known_error": "In our tests of r²SCAN on nine mostly stiff crystals without moments, the gap's dE/d ln V was on average 1.0 eV from the measured one and its dE/dP 7 meV per GPa, though a soft crystal's error per GPa can be many times that."}, "notes": ["Its molecules, chains or layers are only weakly bound to one another, so the modulus, and any slope per GPa, is rough.", "The slopes leave out spin–orbit coupling, which can change them.", "The remaining notes are on the crystal's structure and ground state.", "The gap in r²SCAN+rVV10 is typically 20 to 30% too narrow, by our tests."], "caution": "Some of these results are doubtful; see the notes after them.", "structure": {"cell": {"a": 5.342, "b": 4.349, "c": 7.773}, "sites": [["Te", "2a", 0, 0.1172, 0], ["Te", "2b", 0.5, 0.2818, 0.3622], ["O", "2a", 0, 0.2174, 0.2323], ["O", "2b", 0.5, 0.3068, 0.921], ["O", "4c", 0.2494, 0.2017, 0.5375]], "relaxed_in": "r²SCAN+rVV10", "starting_structure": "a calculated one from the Alexandria database"}, "values": {"gap_slope_with_pressure_meV_per_GPa": -69.2, "gap_slope_with_log_volume_eV": 2.34, "least_direct_gap_slope_with_log_volume_eV": 1.92, "hydrostatic_bulk_modulus_GPa": 33.8}, "measured": ["Measured on TeO2 (tetragonal, P41212): bulk modulus 43.22 GPa (298 K, isothermal, Hill average from single-crystal constants, ultrasonic pulse).", "Measured on TeO2 (tetragonal, P41212): bulk modulus 46.75 GPa (298 K, isothermal, Hill average from single-crystal constants, ultrasonic pulse).", "Measured on TeO2 (paratellurite, P41212): bulk modulus 43.7 GPa (298 K, adiabatic)."], "ground_state": {"method": "r²SCAN+rVV10", "program": "dft", "energy_above_hull_meV_per_atom": 41, "band_gap_eV": 3.5, "band_gap_with_spin_orbit_eV": 3.45, "magnetic_order": "none"}, "notes_on_the_results": {"notes": ["With 2% less and more volume (steps of 0.02 in ln V), and the shape and atoms relaxed, the pressure changes by +0.72 and −0.64 GPa, which is a bulk modulus of 33.8 GPa. Each 1% of volume changes a by 0.11%, b by 0.43% and c by 0.47%.", "The r²SCAN+rVV10 gap changes by −46 meV when squeezed and by +47 meV when stretched, so dE/d ln V is 2.34 eV and dE/dP is −69.2 meV per GPa.", "The least direct gap changes by −37 meV when squeezed and by +40 meV when stretched, so its dE/d ln V is 1.92 eV and its dE/dP is −56.8 meV per GPa.", "A small strain leads to a lower energy, so the structure may be unstable, and these results are for it with its symmetry kept.", "The remaining notes are on the crystal's structure and ground state.", "The crystal lies 41 meV per atom above another structure of this formula, a measured one (COD 1530871) in space group P4_32_12, whose strongest bonds, judged by their lengths, form a three-dimensional network."]}, "run_times": {"this_property": ["r²SCAN+rVV10 relaxation in a fixed cell, 8 runs (12 atoms, 224 k-points): from 9 s (1 step) to 35 s (6 steps) on 16 vCPUs (AMD EPYC), summing to 2.5 min.", "r²SCAN+rVV10 single point with band energies, 3 runs (12 atoms, 48 k-points, bands at 59 k-points): 19 to 20 s each on 4 vCPUs (AMD EPYC), summing to 59 s.", "Together these used 44 vCPU-minutes."]}}